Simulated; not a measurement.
{"property": "core-level binding energies and their shifts (XPS)", "surface": "α-cristobalite SiO₂(101) with 4.9 single silanols per nm²", "species": "What this step leaves on the surface.", "step": "First ligand exchange, on α-cristobalite SiO₂(101) with 4.9 single silanols per nm²: AlEt₃ monomer binds at O–H and loses Et as C₂H₆", "equation": "O–H* + AlEt₃ → O–AlEt₂* + C₂H₆", "notation": "A star marks what is bound to the surface. Et is ethyl. AlEt₃ arrives as a monomer. Such compounds can form dimers or chains, and the energies leave out what it takes to part those.", "molecules": ["AlEt₃, triethylaluminium", "C₂H₆, ethane"], "structure_from": "r²SCAN+rVV10 in our DFT code relaxed it, after a search with a learned potential. In that functional the step's energy is -2.88 eV, where a negative one is downhill. That doesn't show that the step occurs, and the product may have lower forms.", "series": ["Core levels after a step on several surfaces: AlEt₃ monomer binds at X–H and loses Et as C₂H₆, changing the surface", "Core levels after a step on α-cristobalite SiO₂(101) with 4.9 single silanols per nm²: MEt₃ binds at O–H and loses Et as C₂H₆, changing the central atom M", "Core levels after a step on α-cristobalite SiO₂(101) with 4.9 single silanols per nm²: AlL₃ binds at O–H and loses L as HL, changing the ligand L", "Core levels after a step on α-cristobalite SiO₂(101) with 4.9 single silanols per nm²: a precursor of Al binds at O–H and loses Et as C₂H₆, changing the rest of the precursor"], "slab": "The slab was cut from the bulk crystal, with two sheets of tetrahedra. Its lowest layers are held at the bulk's places, and their cut bonds are capped with H. Its top was annealed with the learned potential PET-MAD-S 1.6, and r²SCAN+rVV10 then chose among several forms. Here its cell has 64 O, 32 Si, 25 H, Al and 4 C in all, on 1.63 nm², which makes 0.61 of the added species per nm².", "definition": "A binding energy is the energy that takes one electron out of that atom's core shell, with the other electrons relaxed and the nuclei held, as in the main line of an X-ray photoelectron spectrum (XPS). It counts from the clean face's vacuum level, with the substrate's own lines held where they are on the clean face, as spectra are aligned in practice. A measured spectrum counts from the sample's Fermi level, and so lies several eV lower, so it's the distances between the lines here, the substrate's included, that compare with one. A shift is this line less the other, so that a positive one is a higher binding energy. Its initial-state part is the change in the depth of the shell's Kohn–Sham level without a hole, and its final-state part is the rest, which is negative where the hole is better screened. Satellites, multiplets and vibrations are left out.", "method": "Plane-wave PAW DFT in VASP 6.6.1, in r²SCAN, HSE06 and PBEsol, all on that one structure, with a cutoff of 450 eV, real-space projectors, Gaussian smearing of 0.05 eV, the Γ point, and the Coulomb kernel cut off across the vacuum. The PAW files are O, Si_GW, H, Al_GW and C. Each energy is the difference of two self-consistent total energies, with and without the hole (ΔSCF). The hole is spherical and has no spin, and the rest of the core is frozen. The runs have no spin. The electron leaves the slab. Our own classical correction turns the thin slab, with a hole in every cell, into a thick solid with one hole. It treats the hole as a charge in a layered dielectric (after Komsa and Pasquarello, Phys. Rev. Lett. 110, 095505, 2013), whose permittivity is the slab's own answer to a field in r²SCAN. With a hole the bands' fillings are held, with few or no empty bands, so VASP's warnings of too few bands and of their order are expected. The energy is minimised until a step gains under 3 meV, or for at most 16 steps (twice, if those still gain over 30), in PBEsol from the ground state's orbitals, and then in each other functional from the last one's. That aims at the state which grows out of the ground state, though where the hole pulls an empty level down, electrons can drift into it. Charges are Bader's, from critic2, and count the hole's own. They're only a rough guide to a shift, since a hole makes its atom's basin swell, and the border between two atoms of one element moves easily. So a species' gain of Bader electrons overstates what the hole draws from the slab, most of all where its atom is bonded to the surface. A bond here is a distance within about 0.4 Å of the sum of two covalent radii. For H that is 0.3 Å, so a line's fragment may be named without an H that bridges to the surface.", "scale": "The calculation gives only differences, so each functional is made to match one measured line of each element, which no shift depends on: Al 2p3/2 at 72.7 eV from the Fermi level in aluminium (as given by Preobrajenski et al., 2021), with HSE06 made to match r²SCAN on AlCl3 gas instead; C 1s at 290.84 eV in CH4 gas (as given by Wang and Chong, 2025); O 1s at 539.9 eV in H2O gas (as given by Ozaki et al., 2016); Si 2p3/2 at 107.1 eV in SiH4 gas (our estimate from the 107.3 eV that Ozaki et al., 2016 give for Si 2p, which we take for the doublet's centre). ", "known_errors": "Our lab check was on OH, water and small molecules on oxides, half of them on TiO₂. r²SCAN missed 14 measured shifts between two lines of one element in one sample by 0.30 eV on average, or 11% of their mean size (HSE06 by 0.31 eV and PBEsol by 0.29 eV), and by 1.1 at most, and had the right sign in 14 of the 14 of 0.2 eV or more. It missed 4 distances between lines of unlike elements by 0.34 eV on average, or 0.16% (HSE06 by 0.26 eV and PBEsol by 0.53 eV), and by 0.5 at most. That met our own marks. It had no case like this one, with such a species on this sort of substrate, so these values' errors may be larger. The scale of Al is set in a metallic crystal, and carries over to other materials less well. On such scales r²SCAN's binding energies of gases were off from measurements by -0.1 to +0.1 eV for Sn, -1.2 to -0.3 eV for Ti, -1.1 to -0.3 eV for Cr, +0.3 to +0.4 eV for Fe and +0.2 to +0.9 eV for Co (at most 0.3%), and no other element was tested. A distance between such a line and another element's has that error too, and shifts between like compounds should be surer. On the molecules by which we chose the PAW files, r²SCAN's shifts differed on average from those of all-electron PySCF, whose whole core relaxes, by 0.15 eV for Al (6%; 6 molecules; 0.09 eV in the final-state part alone), 0.05 eV for C (1%; 10 molecules; 0.03 eV in the final-state part alone), 0.03 eV for O (2%; 8 molecules; 0.05 eV in the final-state part alone) and 0.18 eV for Si (7%; 6 molecules; 0.11 eV in the final-state part alone). In tests on a few insulators and semiconductors, a line moved by 0.03 eV on average and 0.16 at most with the holes twice as far apart, at the same coverage (21 holes, in PBEsol); by 0.03 eV on average and 0.10 at most with a thicker slab (9 holes, in PBEsol); by 0.01 eV on average and 0.08 at most with a finer k-mesh (15 holes, in PBEsol); by 0.03 eV on average and 0.13 at most with a cutoff of 600 eV and exact projectors (9 holes, in r²SCAN). Between our thin slabs of one compound, the distance of the substrate's own lines from each other varies by up to about 0.4 eV (0.7 in SrTiO₃). No shift of a surface species from a free molecule was checked against measurements, and such a one also has the error of the face's vacuum level. The lines are for this coverage, and include the field of the species in the other cells. In three PBEsol tests outside metals, a quarter of the coverage moved a line by 0.14 to 0.37 eV, or 14 to 27% of the species' change to the vacuum level. A line also depends on its structure: bonds 0.02 Å shorter moved one molecule's Hf 4f by 0.22 eV.", "substrate": {"about": "Its own lines are of a hole on one atom near the clean slab's middle, which is only 4 Å under its outermost atoms, moved by their initial-state shifts to the mean of that element's atoms there.", "binding_energy_eV": {"Si 2p3/2": {"r²SCAN": 108.64, "HSE06": 108.69, "PBEsol": 108.4}, "O 1s": {"r²SCAN": 537.97, "HSE06": 537.95, "PBEsol": 537.94}}, "electronic_permittivity_in_the_slab's_middle_in_r²SCAN": 2.2, "change_of_the_vacuum_level_from_the_clean_face's_in_r²SCAN_eV": 0.06}, "lines": [{"line": "Al 2p3/2", "atom": "Al1", "which_is": "Al in C4H10Al, bonded to 2 C, and to 2 O of the surface", "atoms_like_it_with_itself": 1, "bond_lengths_ang": {"C": [1.96, 1.97], "surface O": [1.75, 2.01]}, "height_over_the_clean_face's_outermost_heavy_atom_ang": 0.9, "binding_energy_eV": {"r²SCAN": 78.65, "HSE06": 78.62, "PBEsol": 78.53}, "shifts": [{"from": "free AlEt3's Al bonded to 3 C", "eV": {"r²SCAN": -0.25, "HSE06": -0.26, "PBEsol": -0.34}, "initial-state_part_in_r²SCAN_eV": 0.31, "final-state_part_in_r²SCAN_eV": -0.56}], "in_r²SCAN": {"bader_charge_without_and_with_the_hole_e": [2.36, 2.53], "species'_gain_of_bader_electrons_with_the_hole": 0.22, "correction_for_the_hole's_images_already_included_eV": 2.18}}, {"line": "C 1s", "atom": "C2", "which_is": "C in C4H10Al, bonded to 2 H, C and Al", "atoms_like_it_with_itself": 1, "bond_lengths_ang": {"H": [1.1, 1.1], "C": [1.54], "Al": [1.96]}, "height_over_the_clean_face's_outermost_heavy_atom_ang": 2.1, "binding_energy_eV": {"r²SCAN": 288.6, "HSE06": 288.65, "PBEsol": 288.72}, "shifts": [{"from": "free AlEt3's C bonded to 2 H, C and Al", "eV": {"r²SCAN": -0.76, "HSE06": -0.74, "PBEsol": -0.75}, "initial-state_part_in_r²SCAN_eV": -0.25, "final-state_part_in_r²SCAN_eV": -0.51}], "in_r²SCAN": {"bader_charge_without_and_with_the_hole_e": [-0.63, -1.3], "species'_gain_of_bader_electrons_with_the_hole": 0.08, "correction_for_the_hole's_images_already_included_eV": 2.27}}, {"line": "C 1s", "atom": "C3", "which_is": "C in C4H10Al, bonded to 2 H, C and Al", "atoms_like_it_with_itself": 1, "bond_lengths_ang": {"H": [1.1, 1.1], "C": [1.54], "Al": [1.97]}, "height_over_the_clean_face's_outermost_heavy_atom_ang": 1.7, "binding_energy_eV": {"r²SCAN": 288.95, "HSE06": 289.01, "PBEsol": 289.08}, "shifts": [{"from": "free AlEt3's C bonded to 2 H, C and Al", "eV": {"r²SCAN": -0.41, "HSE06": -0.38, "PBEsol": -0.4}, "initial-state_part_in_r²SCAN_eV": 0.16, "final-state_part_in_r²SCAN_eV": -0.57}], "in_r²SCAN": {"bader_charge_without_and_with_the_hole_e": [-0.65, -1.3], "species'_gain_of_bader_electrons_with_the_hole": 0.09, "correction_for_the_hole's_images_already_included_eV": 2.25}}, {"line": "C 1s", "atom": "C4", "which_is": "C in C4H10Al, bonded to 3 H and C", "atoms_like_it_with_itself": 1, "bond_lengths_ang": {"H": [1.09, 1.09, 1.09], "C": [1.54]}, "height_over_the_clean_face's_outermost_heavy_atom_ang": 1.5, "binding_energy_eV": {"r²SCAN": 289.46, "HSE06": 289.48, "PBEsol": 289.46}, "shifts": [{"from": "free AlEt3's C bonded to 3 H and C", "eV": {"r²SCAN": -0.88, "HSE06": -0.88, "PBEsol": -0.9}, "initial-state_part_in_r²SCAN_eV": -0.22, "final-state_part_in_r²SCAN_eV": -0.66}], "in_r²SCAN": {"bader_charge_without_and_with_the_hole_e": [0.09, -1.07], "species'_gain_of_bader_electrons_with_the_hole": 0.06, "correction_for_the_hole's_images_already_included_eV": 2.23}}, {"line": "C 1s", "atom": "C5", "which_is": "C in C4H10Al, bonded to 3 H and C", "atoms_like_it_with_itself": 1, "bond_lengths_ang": {"H": [1.09, 1.09, 1.09], "C": [1.54]}, "height_over_the_clean_face's_outermost_heavy_atom_ang": 2.7, "binding_energy_eV": {"r²SCAN": 289.91, "HSE06": 289.93, "PBEsol": 289.93}, "shifts": [{"from": "free AlEt3's C bonded to 3 H and C", "eV": {"r²SCAN": -0.44, "HSE06": -0.42, "PBEsol": -0.44}, "initial-state_part_in_r²SCAN_eV": 0.13, "final-state_part_in_r²SCAN_eV": -0.57}], "in_r²SCAN": {"bader_charge_without_and_with_the_hole_e": [0.01, -1.07], "species'_gain_of_bader_electrons_with_the_hole": 0.06, "correction_for_the_hole's_images_already_included_eV": 2.33}}, {"line": "O 1s", "atom": "O6", "which_is": "surface O bonded to H and Si, and to Al of the species", "atoms_like_it_with_itself": 1, "bond_lengths_ang": {"H": [0.98], "Si": [1.68], "species Al": [2.01]}, "hydrogen_bonds": ["donated to O, 2.20 Å from the H"], "height_over_the_clean_face's_outermost_heavy_atom_ang": -0.1, "binding_energy_eV": {"r²SCAN": 539.63, "HSE06": 539.61, "PBEsol": 539.5}, "shifts": [{"from": "the substrate's own line", "eV": {"r²SCAN": 1.66, "HSE06": 1.66, "PBEsol": 1.56}, "initial-state_part_in_r²SCAN_eV": 1.44, "final-state_part_in_r²SCAN_eV": 0.22}], "in_r²SCAN": {"bader_charge_without_and_with_the_hole_e": [-1.53, -0.94], "correction_for_the_hole's_images_already_included_eV": 2.06}}, {"line": "O 1s", "atom": "O7", "which_is": "surface O bonded to Si, and to Al of the species", "atoms_like_it_with_itself": 1, "bond_lengths_ang": {"Si": [1.59], "species Al": [1.75]}, "height_over_the_clean_face's_outermost_heavy_atom_ang": -0.3, "binding_energy_eV": {"r²SCAN": 536.5, "HSE06": 536.44, "PBEsol": 536.51}, "shifts": [{"from": "the substrate's own line", "eV": {"r²SCAN": -1.47, "HSE06": -1.51, "PBEsol": -1.43}, "initial-state_part_in_r²SCAN_eV": -1.28, "final-state_part_in_r²SCAN_eV": -0.19}], "in_r²SCAN": {"bader_charge_without_and_with_the_hole_e": [-1.63, -0.9], "correction_for_the_hole's_images_already_included_eV": 2.05}}], "agreement_of_the_functionals": {"shifts_whose_sign_they_agree_on": 7, "shifts_whose_sign_they_disagree_on": 0, "their_mean_span": "0.05 eV, or 6% of the shifts' mean size"}, "clean_face's_top_atoms'_binding_energies_in_r²SCAN_eV": ["O bonded to H and Si, 0.3 Å deep: 538.52", "O bonded to 2 Si, 1.3 Å deep: 538.13", "O bonded to 2 Si, 1.9 Å deep: 538.04", "O bonded to 2 Si, 2.9 Å deep: 537.98"], "structure": {"about": "In Å, with z along the outward normal. The atoms with lines are numbered, and the rest of the species and the slab's nearest atoms follow.", "cell_ang": [[12.857, 0.0, 0.0], [-2.052, 12.692, 0.0], [0.0, 0.0, 22.0]], "atoms": ["Al1 0.00 0.00 0.00", "C2 0.13 -1.58 1.15", "C3 0.24 1.79 0.79", "C4 -0.59 -2.84 0.64", "C5 1.38 1.78 1.81", "O6 1.74 -0.09 -1.02", "O7 -1.25 -0.14 -1.23", "H 2.33 1.51 1.34", "H 1.53 2.74 2.30", "H 1.20 1.04 2.60", "H -0.67 2.14 1.30", "H 0.48 2.56 0.03", "H -0.59 -3.65 1.38", "H -1.63 -2.63 0.39", "H -0.11 -3.23 -0.26", "H 1.18 -1.82 1.38", "H -0.29 -1.30 2.13", "H 2.08 -1.00 -0.98", "Si -1.62 -0.78 -2.63", "Si 2.13 0.78 -2.40", "H -1.34 2.87 -0.36", "O 0.82 1.66 -2.69", "O 2.37 -0.34 -3.53", "O -1.18 0.27 -3.81", "O -0.81 -2.17 -2.86", "O 2.33 -3.17 -1.28", "O -3.18 -1.19 -2.85", "O 3.41 1.74 -2.22", "O -1.99 3.38 -0.86", "O 0.54 -4.34 -2.91", "O -1.99 -4.53 -2.23", "Si -0.94 -3.74 -3.18", "Si -0.38 1.67 -3.79", "Si 2.08 -3.95 -2.70", "H 3.22 -3.27 -0.91", "O -0.32 5.03 -2.20", "Si -1.60 4.04 -2.29", "O 4.53 -1.51 -2.67", "Si 3.41 -1.54 -3.83"]}, "run_times": ["the ground state of a slab in VASP, in PBEsol and then r²SCAN and then HSE06, with its answer to a field (126 atoms): 1,436 s on 16 vCPUs (AMD EPYC).", "a core hole of a slab in VASP, in PBEsol and then r²SCAN and then HSE06, 7 runs (126 atoms): 636 to 946 s each on 16 vCPUs (AMD EPYC, Intel Xeon)."]}